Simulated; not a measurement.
{"formula": "TbWO4Br", "space_group": "P-1", "property": "electric field gradients and quadrupole couplings", "method": {"name": "r²SCAN", "program": "our DFT code", "known_error": "In our tests on 74 crystals, 83 quadrupole couplings of various elements lay typically 10% from the measured ones, and within 25% four times in five, though small ones can be far off."}, "notes": ["The gradients are for atoms at rest. Vzz is the tensor's principal value of largest size. A coupling is the size of eQVzz/h, for the isotope's tabulated quadrupole moment Q (Stone, IAEA, INDC(NDS)-0833, 2021). A site's number counts its element's sites in the structure's order.", "Spin–orbit coupling is left out, which can move the gradients at and beside W. In our tests it moved some heavy elements' by next to nothing, and Bi's in Bi₂Se₃ by over half.", "We haven't compared a gradient at W1 and W2 with measurement, so the known error doesn't cover it.", "Any hyperfine field from the 4f moments of Tb is left out.", "The remaining notes are on the crystal's structure and ground state.", "Tb is calculated as trivalent, with its 4f electrons held in the core, so their moment and levels are left out. Its PAW file is pslibrary's, regenerated with an added f projector that was set by agreement with VASP.", "Tb's filled 4f level can really lie above the anions' bands, and narrow the gap greatly.", "The gap in r²SCAN is usually too narrow, unless a real 4f level lies inside it.", "The ground state's values with spin–orbit coupling are our DFT code's without it, plus the changes that VASP finds in r²SCAN, since our DFT code can't add it with our PAW files that hold 4f electrons in the core."], "caution": "Some of these results are doubtful; see the notes after them.", "values": {"sites": {"Tb1": {"Vzz_1e21_V_per_m2": null}, "Tb2": {"Vzz_1e21_V_per_m2": null}, "W1": {"Vzz_1e21_V_per_m2": 15.0, "asymmetry": 0.18}, "W2": {"Vzz_1e21_V_per_m2": -13.9, "asymmetry": 0.6}, "O1": {"Vzz_1e21_V_per_m2": -3.5, "asymmetry": 0.85, "isotope": "17O", "quadrupole_coupling_size_MHz": 2.17, "highest_NQR_line_MHz": 0.587}, "O2": {"Vzz_1e21_V_per_m2": -3.15, "asymmetry": 0.49, "isotope": "17O", "quadrupole_coupling_size_MHz": 1.95, "highest_NQR_line_MHz": 0.562}, "O3": {"Vzz_1e21_V_per_m2": 3.26, "asymmetry": 0.7, "isotope": "17O", "quadrupole_coupling_size_MHz": 2.02, "highest_NQR_line_MHz": 0.562}, "O4": {"Vzz_1e21_V_per_m2": 1.95, "asymmetry": 0.78, "isotope": "17O", "quadrupole_coupling_size_MHz": 1.21, "highest_NQR_line_MHz": 0.332}, "O5": {"Vzz_1e21_V_per_m2": 2.79, "asymmetry": 0.54, "isotope": "17O", "quadrupole_coupling_size_MHz": 1.73, "highest_NQR_line_MHz": 0.492}, "O6": {"Vzz_1e21_V_per_m2": 2.54, "asymmetry": 0.77, "isotope": "17O", "quadrupole_coupling_size_MHz": 1.57, "highest_NQR_line_MHz": 0.431}, "O7": {"Vzz_1e21_V_per_m2": 2.1, "asymmetry": 0.76, "isotope": "17O", "quadrupole_coupling_size_MHz": 1.3, "highest_NQR_line_MHz": 0.358}, "O8": {"Vzz_1e21_V_per_m2": 2.44, "asymmetry": 0.97, "isotope": "17O", "quadrupole_coupling_size_MHz": 1.51, "highest_NQR_line_MHz": 0.402}, "Br1": {"Vzz_1e21_V_per_m2": 8.36, "asymmetry": 0.17, "Vzz_axis": "towards a neighbouring O", "isotope": "79Br", "quadrupole_coupling_size_MHz": 62.4, "highest_NQR_line_MHz": 31.4}, "Br2": {"Vzz_1e21_V_per_m2": 12.1, "asymmetry": 0.13, "Vzz_axis": "at 18° to its shortest bond (to Tb)", "isotope": "79Br", "quadrupole_coupling_size_MHz": 90.5, "highest_NQR_line_MHz": 45.4}}}, "structure": {"cell": {"a": 6.948, "b": 7.26, "c": 10.932, "alpha": 103.37, "beta": 108.1, "gamma": 94.36}, "sites": [["Tb", "2i", 0.1207, 0.3398, 0.2342], ["Tb", "2i", 0.1611, 0.1097, 0.7321], ["W", "2i", 0.2263, 0.8157, 0.1328], ["W", "2i", 0.2686, 0.5886, 0.6256], ["O", "2i", 0.0951, 0.011, 0.1821], ["O", "2i", 0.1386, 0.6359, 0.1982], ["O", "2i", 0.1568, 0.7838, 0.7018], ["O", "2i", 0.1571, 0.7345, 0.9579], ["O", "2i", 0.1622, 0.5046, 0.4485], ["O", "2i", 0.2264, 0.4017, 0.6975], ["O", "2i", 0.4653, 0.3472, 0.3328], ["O", "2i", 0.5053, 0.1176, 0.7952], ["Br", "2i", 0.2381, -0.0051, 0.4794], ["Br", "2i", 0.3136, 0.2816, 0.0192]], "relaxed_in": "r²SCAN", "starting_structure": "a calculated one from the Materials Project"}, "ground_state": {"method": "r²SCAN", "program": "our DFT code", "energy_above_hull_meV_per_atom": 0, "magnetic_order_without_4f_moments": "none"}, "notes_on_the_results": {"notes": ["In 10²¹ V/m², Vzz comes out as −13.9 (asymmetry 0.92) at Tb1 and −15.4 (asymmetry 0.67) at Tb2. That isn't given as a value, since the 4f electrons are frozen as a round shell, which leaves out their own gradient.", "By Löwdin's projections, Br1's p orbital along the axis of Vzz holds 1.76 electrons, and the two across it 1.86 each on average; Br2's p orbital along the axis of Vzz holds 1.74 electrons, and the two across it 1.88 each on average. These counts move charge from anions to cations, so they compare only between sites with like neighbours, and to about 0.03 electron. In our tests an imbalance of under 0.2 electron followed the gradient poorly.", "Where the asymmetry is near 1, Vzz's sign and axis say little."]}, "run_times": {"this_property": ["Our DFT code, r²SCAN single point with electric field gradients (28 atoms, 84 k-points): 23 s on 16 vCPUs (AMD EPYC).", "Our DFT code, r²SCAN single point (28 atoms, 84 k-points): 33 s on 16 vCPUs (AMD EPYC).", "Together these used 15 vCPU-minutes."]}}